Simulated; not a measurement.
{"material": "amorphous Al₀.₅Ti₀.₅O₁.₅N₀.₁₇ on monolayer WSe₂", "family": "amorphous insulators on monolayer channels", "design": {"channel": "WSe2", "host": "Al", "guest": "Ti", "share": 0.5, "nitrogen": 0.1}, "what": "one periodic stack of amorphous Al₀.₅Ti₀.₅O₁.₅N₀.₁₇ and monolayer WSe₂, with two interfaces", "formula": "Al25Ti25W12H8N9O78Se24", "method": "A stack is periodic, with one perfect trigonal prismatic sheet of 12 formula units between the two faces of a film of the insulator. The film was melted and quenched alone by the learned potential PET-MAD, with every mass set to 25 u, and four hydrogens on each face, which extra anions balance (two H₂O in an oxide). Restraints kept it within 21 Å, the anions apart, and each hydrogen on an anion near its face. That potential, with D3's dispersion, laid the sheet on the film and set the stack's height. Then r²SCAN+rVV10 relaxed its atoms for up to about eight steps at Γ, and r²SCAN at one other k-point lined up the sheet and the film's middle by the potentials at their atoms. The insulator's edges are medians over 6 cells of the glass alone, which PET-MAD quenched and r²SCAN relaxed. They are from PBE0 with 1/ε∞ of exact exchange, in one snapshot of PET-MAD's zero-point and 300 K vibrations. The sheet is cut from the 2H crystal, as r²SCAN+rVV10 relaxes that. Its edges are the free sheet's in HSE06, each moved as spin–orbit coupling moves r²SCAN's. The code is our DFT code, but for the crystal, the spin–orbit shifts and the glass's ε∞, which are VASP's.", "check_against_measurements": {"summary": "This method failed its check, against 20 barriers for holes by photoemission on MoS₂ and WS₂ of one or more layers. A change of insulator was 1.31 eV off (root mean square), where 0.5 was allowed and predicting no change gives 1.28. The values were 1.0 eV off, and the worst, one each of TiO₂ and ZnO, 2.5 eV. Three changes of channel on silica were 0.95 eV off, against 0.57. Six conduction edges by internal photoemission were from 0.4 eV too low to 1.4 eV too high. These figures are from before hydrogen was tethered to the anions in the melt. The channel's gap, which the barrier for electrons subtracts, is unchecked, as are the density, the permittivity and the bonds.", "properties": {}}, "caveats": ["The barriers rest on the dipoles of the film's faces, which the potential and the assumed amount of hydrogen set, and the standard errors leave that out. The potential feels no long-range field, and nothing keeps a film unpolarised. So a stack's barriers are for the film's middle, between faces whose own can differ by 2 eV. An insulator that is grown on a sheet may meet it quite differently, and its screening of the sheet's gap isn't included.", "A stack has a gap if r²SCAN gives it over 0.3 eV at its one k-point. The others are averaged in, and the mean is unsound if they are the majority.", "By our own rule, a cell is partly crystallised if its cations' strongest Bragg peak is over half a perfect crystal's. Glassy ones have 0.15 to 0.4 of it, and some lie between.", "The hybrid's gaps of these glasses can miss those of real films by about 2 eV either way. Silica's is 9.9 eV against a measured 8.9 (Afanas'ev and Stesmans, 2000).", "The quick quench leaves defects in some films, such as molecules of water, or silicon with under four anions."], "this_stack": {"electron_barrier_ev": 0.163, "hole_barrier_ev": 2.945, "r2scan_gap_at_one_k_point_ev": 1.487}, "mean_of_all_stacks": {"electron_barrier_ev": 0.276, "hole_barrier_ev": 2.832, "percent_with_a_gap": 100.0}, "partly_crystallised": false, "strongest_bragg_peak_of_the_cations": 0.173, "closest_pair_across_without_hydrogen": {"atoms": "Se–O", "angstrom": 2.94}, "hydrogens_on_no_anion": 0, "oxygens_with_two_or_more_hydrogens": 0, "quench_ps": 14.1, "structure_from_learned_potential": {"lattice_angstrom": [[11.424, 0.0, 0.0], [-5.712, 9.894, 0.0], [0.0, 0.0, 25.231]], "sites_fractional": [["W", 0.1631, 0.6645, 0.073], ["Se", 0.8274, 0.3299, 0.0089], ["Se", 0.8295, 0.3296, 0.1403], ["W", 0.3295, 0.9972, 0.0733], ["Se", 0.9941, 0.6617, 0.0085], ["Se", 0.9966, 0.6642, 0.1394], ["W", 0.1627, 0.1637, 0.0729], ["Se", 0.8296, 0.8306, 0.0075], ["Se", 0.8293, 0.8301, 0.1391], ["W", 0.3301, 0.4965, 0.0724], ["Se", 0.9957, 0.1636, 0.0072], ["Se", 0.9962, 0.1638, 0.1392], ["W", 0.4965, 0.8303, 0.0733], ["Se", 0.1617, 0.4965, 0.0071], ["Se", 0.1637, 0.4978, 0.1373], ["W", 0.4951, 0.3296, 0.0736], ["Se", 0.1626, 0.9963, 0.0073], ["Se", 0.1625, 0.9975, 0.139], ["W", 0.663, 0.6632, 0.073], ["Se", 0.3296, 0.3295, 0.0068], ["Se", 0.3282, 0.3302, 0.1388], ["W", 0.8292, 0.997, 0.0735], ["Se", 0.4968, 0.6641, 0.0069], ["Se", 0.4968, 0.6628, 0.1382], ["W", 0.6621, 0.1632, 0.0744], ["Se", 0.3298, 0.8305, 0.0074], ["Se", 0.3295, 0.8303, 0.139], ["W", 0.8277, 0.4957, 0.0745], ["Se", 0.4966, 0.1636, 0.0076], ["Se", 0.4949, 0.1631, 0.1397], ["W", 0.9959, 0.8305, 0.0734], ["Se", 0.6622, 0.4954, 0.008], ["Se", 0.6612, 0.4967, 0.1398], ["W", 0.9948, 0.3294, 0.0733], ["Se", 0.663, 0.9979, 0.0078], ["Se", 0.6625, 0.9961, 0.1397], ["O", 0.7437, 0.2503, 0.5593], ["Ti", 0.8433, 0.464, 0.3872], ["O", 0.2724, 0.0244, 0.4296], ["O", 0.9115, 0.511, 0.8416], ["Al", 0.9489, 0.821, 0.5409], ["Ti", 0.7821, 0.1107, 0.5215], ["Al", 0.4583, 0.9944, 0.7895], ["O", 0.1315, 0.4384, 0.6881], ["O", 0.8232, 0.6542, 0.9001], ["Ti", 0.2196, 0.1622, 0.6818], ["O", 0.363, 0.379, 0.2697], ["Ti", 0.8424, 0.2022, 0.4059], ["Ti", 0.3189, 0.037, 0.3638], ["O", 0.665, 0.6736, 0.5954], ["Al", 0.5164, 0.4045, 0.6819], ["Al", 0.1746, 0.6044, 0.6983], ["O", 0.9147, 0.3218, 0.8996], ["O", 0.7392, 0.2031, 0.4673], ["O", 0.4033, 0.4735, 0.6656], ["Al", 0.2282, 0.8595, 0.8414], ["O", 0.5321, 0.8838, 0.6517], ["Ti", 0.856, 0.8975, 0.4459], ["O", 0.4324, 0.2495, 0.3737], ["O", 0.0095, 0.891, 0.476], ["O", 0.1437, 0.7965, 0.9007], ["O", 0.5535, 0.2943, 0.4854], ["O", 0.329, 0.5097, 0.7913], ["O", 0.881, 0.1099, 0.3531], ["Al", 0.1417, 0.0445, 0.4539], ["O", 0.962, 0.2006, 0.5413], ["O", 0.7876, 0.8035, 0.5124], ["Ti", 0.0403, 0.4261, 0.8477], ["Al", 0.4522, 0.2168, 0.8261], ["O", 0.2376, 0.099, 0.3154], ["Ti", 0.7087, 0.6643, 0.7322], ["Ti", 0.9639, 0.5919, 0.7601], ["Ti", 0.0224, 0.642, 0.6115], ["Al", 0.2384, 0.3283, 0.7989], ["Al", 0.6254, 0.604, 0.3856], ["O", 0.1931, 0.3209, 0.3587], ["O", 0.4347, 0.8452, 0.429], ["O", 0.8711, 0.4771, 0.4626], ["O", 0.6992, 0.5474, 0.6808], ["O", 0.7153, 0.483, 0.5383], ["O", 0.5752, 0.8798, 0.3356], ["O", 0.8391, 0.8236, 0.7022], ["Ti", 0.7723, 0.5311, 0.848], ["Ti", 0.3789, 0.8117, 0.6029], ["O", 0.1067, 0.5548, 0.7755], ["N", 0.0571, 0.6784, 0.6965], ["O", 0.177, 0.2543, 0.7335], ["Al", 0.4211, 0.519, 0.4824], ["O", 0.1592, 0.6618, 0.4469], ["Ti", 0.1256, 0.1695, 0.5659], ["O", 0.2359, 0.5724, 0.3591], ["N", 0.6491, 0.1981, 0.6756], ["O", 0.9172, 0.7442, 0.6119], ["O", 0.5074, 0.6954, 0.4905], ["O", 0.0354, 0.0368, 0.4004], ["O", 0.726, 0.1312, 0.2699], ["Ti", 0.346, 0.7184, 0.4744], ["O", 0.3524, 0.8121, 0.8191], ["Al", 0.4493, 0.8942, 0.3637], ["O", 0.1888, 0.372, 0.5842], ["Al", 0.8212, 0.0554, 0.2841], ["Al", 0.4241, 0.5584, 0.731], ["O", 0.3385, 0.2686, 0.8228], ["Ti", 0.7446, 0.5615, 0.6079], ["O", 0.0028, 0.3465, 0.419], ["O", 0.566, 0.1864, 0.7862], ["O", 0.7464, 0.8848, 0.2638], ["O", 0.0267, 0.1165, 0.6565], ["O", 0.5305, 0.4855, 0.7464], ["O", 0.5603, 0.3785, 0.6146], ["O", 0.2619, 0.1969, 0.6093], ["Al", 0.5409, 0.3539, 0.4221], ["O", 0.0034, 0.1216, 0.2737], ["Ti", 0.0172, 0.2619, 0.6955], ["Al", 0.7803, 0.3026, 0.6267], ["Al", 0.0279, 0.592, 0.4956], ["Ti", 0.5829, 0.7647, 0.291], ["N", 0.8657, 0.4919, 0.6228], ["N", 0.4053, 0.6666, 0.258], ["O", 0.9259, 0.2855, 0.6333], ["Al", 0.3595, 0.4923, 0.6001], ["Al", 0.6414, 0.1881, 0.3093], ["Ti", 0.7226, 0.2281, 0.7424], ["O", 0.3621, 0.0343, 0.8379], ["O", 0.1892, 0.1711, 0.501], ["O", 0.5789, 0.7251, 0.7343], ["N", 0.1347, 0.9727, 0.6875], ["O", 0.6034, 0.3524, 0.8669], ["Ti", 0.9723, 0.9239, 0.6541], ["Al", 0.5362, 0.3759, 0.546], ["Ti", 0.5119, 0.8487, 0.7191], ["O", 0.3445, 0.8063, 0.5316], ["Ti", 0.4538, 0.0822, 0.6716], ["O", 0.5465, 0.2562, 0.2771], ["O", 0.2724, 0.5064, 0.4607], ["O", 0.0469, 0.5066, 0.5498], ["O", 0.4951, 0.0632, 0.3494], ["N", 0.5192, 0.601, 0.3323], ["O", 0.6767, 0.9505, 0.5554], ["O", 0.4066, 0.2207, 0.6948], ["Al", 0.1744, 0.4316, 0.4035], ["O", 0.0904, 0.3088, 0.8285], ["O", 0.2724, 0.8424, 0.3519], ["O", 0.3891, 0.9833, 0.6122], ["O", 0.013, 0.9779, 0.5765], ["O", 0.4323, 0.6701, 0.5884], ["O", 0.4291, 0.4448, 0.5419], ["Ti", 0.3394, 0.5172, 0.3036], ["Al", 0.0314, 0.3597, 0.5766], ["N", 0.7654, 0.2881, 0.3637], ["O", 0.8064, 0.6311, 0.7859], ["Ti", 0.6201, 0.7669, 0.552], ["O", 0.815, 0.0364, 0.4568], ["Ti", 0.4049, 0.2667, 0.3006], ["Al", 0.734, 0.3433, 0.5034], ["O", 0.1934, 0.5668, 0.8696], ["O", 0.7547, 0.7654, 0.4019], ["O", 0.6058, 0.9917, 0.7645], ["Al", 0.1625, 0.6745, 0.3751], ["O", 0.0227, 0.7127, 0.5367], ["O", 0.8781, 0.2104, 0.7395], ["N", 0.3683, 0.941, 0.723], ["O", 0.3414, 0.675, 0.7263], ["O", 0.111, 0.8064, 0.7887], ["O", 0.5081, 0.4866, 0.4348], ["O", 0.2166, 0.6814, 0.6297], ["O", 0.8298, 0.4181, 0.7442], ["Ti", 0.0702, 0.1449, 0.3392], ["Al", 0.1756, 0.8572, 0.7236], ["O", 0.689, 0.4842, 0.3857], ["Al", 0.2776, 0.6334, 0.8062], ["O", 0.9935, 0.593, 0.3556], ["N", 0.1318, 0.424, 0.2644], ["H", 0.1356, 0.4687, 0.2291], ["H", 0.0651, 0.4349, 0.2875], ["H", 0.3618, 0.6931, 0.2289], ["H", 0.0906, 0.323, 0.257], ["H", 0.9207, 0.7114, 0.9045], ["H", 0.6386, 0.3074, 0.8889], ["H", 0.9176, 0.2422, 0.91], ["H", 0.1425, 0.7134, 0.909]]}, "structure_after_r2scan": {"lattice_angstrom": [[11.424, 0.0, 0.0], [-5.712, 9.894, 0.0], [0.0, 0.0, 25.231]], "sites_fractional": [["W", 0.1404, 0.6379, 0.0731], ["Se", 0.8029, 0.3027, 0.0084], ["Se", 0.8062, 0.3033, 0.1408], ["W", 0.3061, 0.9703, 0.0735], ["Se", 0.9722, 0.6352, 0.0079], ["Se", 0.9741, 0.6376, 0.1399], ["W", 0.1398, 0.137, 0.0733], ["Se", 0.8071, 0.8045, 0.0071], ["Se", 0.8068, 0.8034, 0.1397], ["W", 0.3076, 0.47, 0.0725], ["Se", 0.9722, 0.1366, 0.0074], ["Se", 0.9727, 0.137, 0.1395], ["W", 0.4737, 0.8033, 0.0734], ["Se", 0.1392, 0.4699, 0.0071], ["Se", 0.1406, 0.4707, 0.1375], ["W", 0.4723, 0.3032, 0.0739], ["Se", 0.1398, 0.9705, 0.0071], ["Se", 0.1394, 0.9706, 0.1397], ["W", 0.6408, 0.6374, 0.073], ["Se", 0.3067, 0.3027, 0.0067], ["Se", 0.3054, 0.3035, 0.1396], ["W", 0.8059, 0.9696, 0.0737], ["Se", 0.4742, 0.6375, 0.0066], ["Se", 0.4741, 0.636, 0.1388], ["W", 0.6388, 0.1364, 0.0747], ["Se", 0.3077, 0.8044, 0.0073], ["Se", 0.3067, 0.8034, 0.1396], ["W", 0.8059, 0.4697, 0.0745], ["Se", 0.4735, 0.1371, 0.0076], ["Se", 0.4716, 0.1364, 0.1404], ["W", 0.9732, 0.8037, 0.0734], ["Se", 0.6397, 0.4691, 0.0078], ["Se", 0.639, 0.4706, 0.1402], ["W", 0.9712, 0.3031, 0.0733], ["Se", 0.6398, 0.9711, 0.0076], ["Se", 0.6393, 0.969, 0.1403], ["O", 0.7495, 0.2571, 0.559], ["Ti", 0.8513, 0.4714, 0.3874], ["O", 0.2778, 0.0297, 0.4286], ["O", 0.9153, 0.5036, 0.84], ["Al", 0.954, 0.8258, 0.5401], ["Ti", 0.787, 0.117, 0.5208], ["Al", 0.4621, 0.9997, 0.7894], ["O", 0.1351, 0.4452, 0.686], ["O", 0.8296, 0.6461, 0.8994], ["Ti", 0.2244, 0.168, 0.6803], ["O", 0.3664, 0.3886, 0.2703], ["Ti", 0.8475, 0.2091, 0.4048], ["Ti", 0.3263, 0.0462, 0.3629], ["O", 0.6708, 0.681, 0.5955], ["Al", 0.5217, 0.4097, 0.6815], ["Al", 0.1814, 0.6111, 0.6986], ["O", 0.9441, 0.3306, 0.9075], ["O", 0.7449, 0.2093, 0.467], ["O", 0.4104, 0.4805, 0.6649], ["Al", 0.2307, 0.862, 0.8414], ["O", 0.5389, 0.8882, 0.6518], ["Ti", 0.8632, 0.9057, 0.4452], ["O", 0.4385, 0.2566, 0.3733], ["O", 0.015, 0.8976, 0.4756], ["O", 0.1379, 0.7952, 0.8988], ["O", 0.5595, 0.3009, 0.485], ["O", 0.3353, 0.5154, 0.79], ["O", 0.8897, 0.1187, 0.3532], ["Al", 0.1477, 0.0502, 0.4532], ["O", 0.9672, 0.2054, 0.5409], ["O", 0.7937, 0.8107, 0.5121], ["Ti", 0.0468, 0.4291, 0.851], ["Al", 0.4538, 0.2189, 0.8264], ["O", 0.2427, 0.1082, 0.3155], ["Ti", 0.7143, 0.6669, 0.7334], ["Ti", 0.971, 0.5969, 0.7594], ["Ti", 0.0274, 0.6481, 0.6114], ["Al", 0.242, 0.3335, 0.7969], ["Al", 0.6337, 0.6107, 0.3859], ["O", 0.199, 0.3272, 0.3605], ["O", 0.4391, 0.8533, 0.4295], ["O", 0.876, 0.4832, 0.4629], ["O", 0.704, 0.5518, 0.6806], ["O", 0.7201, 0.4894, 0.5383], ["O", 0.5895, 0.8921, 0.3401], ["O", 0.8451, 0.8252, 0.7016], ["Ti", 0.7759, 0.5251, 0.8476], ["Ti", 0.3851, 0.817, 0.6026], ["O", 0.1171, 0.5652, 0.7736], ["N", 0.0621, 0.6844, 0.6958], ["O", 0.1815, 0.2616, 0.7312], ["Al", 0.4271, 0.5258, 0.4821], ["O", 0.1646, 0.6682, 0.4468], ["Ti", 0.1292, 0.1738, 0.5652], ["O", 0.2437, 0.5802, 0.3605], ["N", 0.6537, 0.2035, 0.6754], ["O", 0.9225, 0.7494, 0.6113], ["O", 0.5137, 0.7024, 0.4899], ["O", 0.0399, 0.043, 0.4006], ["O", 0.7305, 0.137, 0.2701], ["Ti", 0.3509, 0.7249, 0.4742], ["O", 0.3564, 0.8162, 0.8182], ["Al", 0.4568, 0.9025, 0.3639], ["O", 0.1937, 0.3765, 0.5841], ["Al", 0.8312, 0.0678, 0.2844], ["Al", 0.4315, 0.5664, 0.7303], ["O", 0.338, 0.268, 0.8196], ["Ti", 0.7494, 0.5677, 0.608], ["O", 0.0056, 0.3569, 0.4183], ["O", 0.5683, 0.1935, 0.7847], ["O", 0.7591, 0.8958, 0.2663], ["O", 0.0307, 0.1206, 0.6554], ["O", 0.5373, 0.4922, 0.7461], ["O", 0.5661, 0.3837, 0.6143], ["O", 0.2673, 0.2027, 0.6084], ["Al", 0.5471, 0.3605, 0.4217], ["O", 0.0139, 0.1384, 0.274], ["Ti", 0.0216, 0.268, 0.6944], ["Al", 0.7856, 0.3081, 0.6265], ["Al", 0.0337, 0.5972, 0.4955], ["Ti", 0.5962, 0.7791, 0.2939], ["N", 0.8713, 0.498, 0.6225], ["N", 0.4175, 0.6846, 0.262], ["O", 0.9297, 0.2891, 0.6322], ["Al", 0.3642, 0.4979, 0.5997], ["Al", 0.646, 0.1957, 0.3081], ["Ti", 0.7268, 0.2338, 0.7424], ["O", 0.3652, 0.0373, 0.8376], ["O", 0.193, 0.1771, 0.5002], ["O", 0.5874, 0.7317, 0.7347], ["N", 0.1405, 0.9784, 0.6859], ["O", 0.6002, 0.3552, 0.8669], ["Ti", 0.9765, 0.9288, 0.6535], ["Al", 0.5414, 0.3818, 0.5456], ["Ti", 0.5194, 0.8549, 0.7192], ["O", 0.347, 0.8111, 0.5316], ["Ti", 0.4577, 0.0874, 0.6716], ["O", 0.5522, 0.2659, 0.2767], ["O", 0.2773, 0.5124, 0.4612], ["O", 0.0531, 0.5117, 0.5493], ["O", 0.5015, 0.0707, 0.3485], ["N", 0.5283, 0.6096, 0.3325], ["O", 0.6782, 0.9562, 0.5544], ["O", 0.4107, 0.2264, 0.694], ["Al", 0.1783, 0.438, 0.4042], ["O", 0.0928, 0.314, 0.825], ["O", 0.2803, 0.8501, 0.3515], ["O", 0.3961, 0.9894, 0.6121], ["O", 0.0193, 0.9825, 0.576], ["O", 0.4366, 0.675, 0.5875], ["O", 0.4353, 0.4519, 0.5417], ["Ti", 0.3495, 0.5301, 0.3052], ["Al", 0.0368, 0.3647, 0.576], ["N", 0.7711, 0.2958, 0.3629], ["O", 0.8126, 0.6304, 0.786], ["Ti", 0.6269, 0.774, 0.5511], ["O", 0.8212, 0.0432, 0.4569], ["Ti", 0.412, 0.2784, 0.3], ["Al", 0.739, 0.3492, 0.5031], ["O", 0.202, 0.5716, 0.8697], ["O", 0.7623, 0.7724, 0.4014], ["O", 0.6103, 0.999, 0.7643], ["Al", 0.17, 0.6828, 0.3749], ["O", 0.0273, 0.7178, 0.536], ["O", 0.8814, 0.2139, 0.7379], ["N", 0.3729, 0.9468, 0.7227], ["O", 0.3504, 0.681, 0.724], ["O", 0.1151, 0.8103, 0.7879], ["O", 0.5138, 0.4932, 0.4343], ["O", 0.223, 0.6895, 0.6295], ["O", 0.835, 0.4225, 0.7425], ["Ti", 0.0814, 0.1525, 0.3385], ["Al", 0.1801, 0.8629, 0.7233], ["O", 0.6961, 0.4908, 0.386], ["Al", 0.2827, 0.6373, 0.8067], ["O", 0.0006, 0.6006, 0.356], ["N", 0.1427, 0.4403, 0.2651], ["H", 0.1413, 0.4953, 0.2336], ["H", 0.0706, 0.4331, 0.2908], ["H", 0.3724, 0.7087, 0.2326], ["H", 0.1107, 0.3444, 0.2515], ["H", 0.9279, 0.7089, 0.9032], ["H", 0.5887, 0.3521, 0.9052], ["H", 0.9313, 0.2411, 0.9119], ["H", 0.148, 0.7224, 0.9131]]}, "definitions": "The barrier for holes is the channel's valence edge less the insulator's, and that for electrons is the insulator's conduction edge less the channel's. By our own rule, the glass's valence edge passes over one filled level for every 20 anions, which in oxides usually puts it 0.2 to 0.7 eV under the highest, and with nitrogen can put it further. Its conduction edge passes over up to as many empty levels that are spread over fewer than ten atoms.", "run_times": ["r²SCAN and HSE06 on the channel in our DFT code, 2 runs (3 to 12 atoms): 24 to 45 s each on 16 vCPUs (AMD EPYC, Intel Xeon).", "melt, quench and vibrations of the glass with PET-MAD, 6 runs (112 atoms): 2,227 to 2,305 s each on 4 vCPUs (AMD EPYC).", "r²SCAN relaxation of the glass in our DFT code, 6 runs (112 atoms): 220 to 938 s each on 16 vCPUs (AMD EPYC).", "levels of the glass in our DFT code, once with HSE06 and twice with dielectric-dependent PBE0, 6 runs (112 atoms): 280 to 652 s each on 16 vCPUs (AMD EPYC).", "melt and quench of the film with PET-MAD, 16 runs (145 atoms): 2,297 to 2,906 s each on 4 vCPUs (AMD EPYC, Intel Xeon).", "relaxation of the sheet on the film with PET-MAD and D3, 16 runs (181 atoms): 449 to 1,106 s each on 4 vCPUs (AMD EPYC, Intel Xeon).", "r²SCAN+rVV10 relaxation of the stack in our DFT code, 16 runs (181 atoms): 94 to 203 s each on 16 vCPUs (AMD EPYC, Intel Xeon)."]}